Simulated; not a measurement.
{"series": "On bare MgO(100), one Mg atom takes one acac after another", "what_changes": "their number", "about": "These values are gathered from the members' own records, and the series may have further members that aren't given here. A pair of members is compared in the methods that have both. The methods disagree on it if two put it in opposite orders, each by more than any stated margin, and it's otherwise too close to tell if one is within that margin. Signs are counted likewise. A percentage is null where the mean size is within the margin. Agreement between methods doesn't show that they're right.", "quantities": [{"quantity": "the energy to take up the last ligand from its acid, in eV", "methods_and_checks": ["A model of a step in thermal atomic layer etching. Materials and reagents are varied systematically, so this pair needn't be a known or workable etch. Each value is the energy of its equation's right side less the left, so a large positive one is a very unfavourable step. What isn't in square brackets is a gas. Each gas is the one written molecule, though some would condense or form dimers, as those of Al and Ga do strongly. Plane-wave PAW DFT, with no zero-point terms. Learned potentials proposed the structures, r²SCAN+rVV10 converged them, and any other method is a single point on those. RPBE has no dispersion term, so can put a state that dispersion binds, as it does a large adsorbed molecule, far too high. This sort missed our check against whether acetylacetone etches oxide powders continuously, a little or not at all, which tests only an order. Over 9 cases, the energy of an atom's whole removal from one flat face in r²SCAN+rVV10 put 7 of 20 like pairs (35%) in the measured order, where the mark was 75% and chance gives 50%. So these energies alone don't tell which oxides an acid etches. No other acid was tested. Split afterwards, 4 of 6 pairs of one valence were right, but only 3 of the other 14. The likely reason is that these energies lack the entropy of the gas that is used up, and so favour a metal that takes more ligands. With two or more ligands on the atom, one search alone can miss a far lower form. "], "members": [{"member": "1", "note": "[surface] + Hacac → [Mg with 1 acac, 1 H]. acac is acetylacetonate.", "r²SCAN+rVV10": -1.45, "HSE06-D3(BJ)": -1.59, "rev-vdW-DF2": -1.14, "RPBE": -0.27, "ωB97M-V": -1.48}, {"member": "2", "note": "[Mg with 1 acac, 1 H] + Hacac → [Mg with 2 acac, 2 H]. With 2 acac, the Mg atom has moved 2.9 Å from its site, and is already partly removed. acac is acetylacetonate. By a learned potential, the surface with 2 acac on its Mg atom and 2 H on its O atoms is metastable by about 0.2 eV.", "r²SCAN+rVV10": -1.39, "HSE06-D3(BJ)": -1.41, "rev-vdW-DF2": -1.11, "RPBE": 0.02, "ωB97M-V": -1.43}], "agreement": {"margin": 0.03, "all methods but RPBE": {"on_each_member's_sign": {"agree": 2, "disagree": 0}, "on_each_pair's_order": {"agree": 0, "disagree": 0, "too_close_to_tell": 1}}, "all methods": {"on_each_member's_sign": {"agree": 1, "disagree": 0, "too_close_to_tell": 1}, "on_each_pair's_order": {"agree": 0, "disagree": 0, "too_close_to_tell": 1}}, "HSE06-D3(BJ) against r²SCAN+rVV10": {"on_each_member's_sign": {"agree": 2, "disagree": 0}, "on_each_pair's_order": {"agree": 1, "disagree": 0}, "mean_difference": -0.08, "mean_absolute_difference_as_percent_of_the_mean_size": 5.6, "mean_absolute_difference_in_changes_between_members_as_percent_of_their_mean_size": 200.0}, "rev-vdW-DF2 against r²SCAN+rVV10": {"on_each_member's_sign": {"agree": 2, "disagree": 0}, "on_each_pair's_order": {"agree": 0, "disagree": 0, "too_close_to_tell": 1}, "mean_difference": 0.295, "mean_absolute_difference_as_percent_of_the_mean_size": 20.8, "mean_absolute_difference_in_changes_between_members_as_percent_of_their_mean_size": 50.0}, "ωB97M-V against r²SCAN+rVV10": {"on_each_member's_sign": {"agree": 2, "disagree": 0}, "on_each_pair's_order": {"agree": 1, "disagree": 0}, "mean_difference": -0.035, "mean_absolute_difference_as_percent_of_the_mean_size": 2.5, "mean_absolute_difference_in_changes_between_members_as_percent_of_their_mean_size": 16.7}, "RPBE against r²SCAN+rVV10": {"on_each_member's_sign": {"agree": 1, "disagree": 0, "too_close_to_tell": 1}, "on_each_pair's_order": {"agree": 1, "disagree": 0}, "mean_difference": 1.29, "mean_absolute_difference_as_percent_of_the_mean_size": 91.2, "mean_absolute_difference_in_changes_between_members_as_percent_of_their_mean_size": 383.3}}}]}